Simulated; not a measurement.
{"formula": "In2GeSe", "space_group": "I-42d", "property": "point defect", "of": {"defect": "Sn on In's site"}, "method": {"name": "HSE06 supercell at one k-point, with the atoms held where r²SCAN+rVV10 left them after a search in PBEsol, and corrected for its size", "program": "VASP 6.6.1, with our DFT code for the band gap and the permittivities, and pydefect 0.10.1 for the correction", "known_error": "Twenty donors' levels were 0.13 eV from measured ones on average, but the eight deeper than 0.1 eV were 0.3 off and the worst 1.2."}, "notes": ["Charges from +1 to −1 were calculated, in a supercell of 48 atoms whose images lie 11.5 Å apart. There, at one mean-value k-point, away from Γ, VASP relaxed eleven defect structures with PBEsol, and then, with r²SCAN+rVV10, the best at each charge that the defect held. A relaxation stops, often at its first step in the second functional, once it is predicted to gain under 4 meV more in the first or 8 meV in the second, and that gain is counted. One that runs out of steps may have up to 50 meV left. The size correction (after Kumagai and Oba) uses a static permittivity of 15.5 to 17.1 by axis, from our DFT code's perturbation theory with r²SCAN. That functional gives this crystal a direct gap of only 0.24 eV, so the permittivity is a rough one, from a coarse k-mesh that avoids the points of high symmetry.", "A shallow level's depth isn't the hybrid's own, since the model takes its mass and permittivity from the study in r²SCAN."], "caution": "Some of these results are doubtful; see the notes after them.", "structure": {"cell": {"a": 6.122, "c": 12.458}, "sites": [["In", "8d", 0.2283, 0.25, 0.125], ["Ge", "4a", 0, 0, 0], ["Se", "4b", 0, 0, 0.5]], "relaxed_in": "r²SCAN+rVV10", "starting_structure": "a calculated one from the Alexandria database"}, "values": {"host_band_gap_eV": 0.49, "stable_charges": [1, 0], "transition_levels": [{"charges": "+1/0", "above_valence_band_eV": 0.49, "below_conduction_band_eV": 0.0, "kind": "shallow donor"}]}, "ground_state": {"method": "r²SCAN+rVV10", "program": "our DFT code", "energy_above_hull_meV_per_atom": 15, "magnetic_order": "none"}, "notes_on_the_results": {"notes": ["VASP then ran HSE06 on two of the defect's structures and on the perfect cell, with the atoms held. Those are the states that were stable in r²SCAN or might become so, and the hybrid hasn't tested any other charge. The valence-band top is the perfect cell's highest level, moved by r²SCAN's step from its k-point to the true top, and the gap of 0.5 eV is HSE06's by our DFT code.", "As the Fermi level rises through the gap, the defect's charge goes from +1 to 0. (+1/0) is shallow: no deeper state of its electron was found, and a hydrogen-like model with a calculated band mass of 0.053 free-electron masses binds it by under 0.01 eV. No negative state was found to be stable in the gap.", "Counting from the valence-band top, the study from r²SCAN+rVV10's energies, in the same gap, has (+1/0) shallow, under 0.01 eV from the conduction-band bottom by a hydrogen-like model.", "At a charge of +1, it has 2 Ge at 2.61 Å and 2 Se at 2.71 Å, where In had 2 Ge at 2.59 Å and 2 Se at 2.74 Å.", "With so narrow a gap in r²SCAN the bands are far from parabolic, so the band mass is rough, and so is a shallow level's depth. Only the nearest neighbours are listed, so longer bonds may be left out.", "The remaining notes are on the crystal's structure and ground state.", "In r²SCAN+rVV10, a gap as narrow as this crystal's is often half the real one, or less."]}, "run_times": {"this_property": ["Our DFT code, r²SCAN single point, 2 runs (8 atoms): 6 s (36 k-points) and 12 s (200 k-points) on 4 vCPUs (AMD EPYC).", "Our DFT code, r²SCAN single point with band energies, 4 runs (8 atoms): from 7 s (75 k-points, bands at 4 k-points) to 19 s (5×5×5 k-mesh, bands at 70 k-points) on 4 vCPUs, summing to 47 s.", "Our DFT code, HSE06 single point with band energies, 2 runs (8 atoms, 75 k-points): 56 s (bands at 1 k-point) and 68 s (bands at 3 k-points) on 16 vCPUs (AMD EPYC).", "Our DFT code, r²SCAN DFPT permittivity and Born charges with their ground state (8 atoms, 32 k-points): 7.5 min on 4 vCPUs (Intel Xeon 6975P-C).", "Our DFT code, r²SCAN DFPT Γ-point phonons with their ground state (8 atoms, 32 k-points): 12 min on 4 vCPUs (Intel Xeon 6975P-C).", "pydefect, finite-size charge corrections, 13 runs: 2 to 4 s each on 4 vCPUs, summing to 30 s.", "Its runs, timed or not, include those on the perfect crystal, and the semilocal search for the defect's structures."]}}